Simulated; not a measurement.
{"formula": "PbUCl6", "space_group": "P-31c", "property": "magnetic ground state among collinear orders", "method": {"name": "r²SCAN+U (U = 1 eV on uranium)", "program": "dft", "known_error": "On oxides and halides of Ce and uranium we have tested it on only two measured magnets, which are too few to give its error."}, "notes": ["The moments are spins alone, and a site's is that within a sphere whose radius is about 0.4 of its atom's shortest bond.", "The values with spin–orbit coupling rest on a further run, with no atom moved and the spins started along c. All the others leave it out. A small change in an actinide's spin doesn't show that the coupling matters little.", "The moments on uranium are the spins alone, without the orbital moment, which opposes the spin and is usually as large or larger. The real moments on uranium, and their order, may be quite different, or they may vanish.", "Without spin–orbit coupling, the gap in r²SCAN+U of a compound of Pb, Bi or Po can be far wider than the real one, as it is in PbTe and Bi₂Te₃.", "With spin–orbit coupling a gap in r²SCAN+U is usually too narrow, so it needn't be nearer the real one than the gap without."], "caution": "Some of these results are doubtful; see the notes after them.", "structure": {"cell": {"a": 6.737, "c": 12.867}, "sites": [["Pb", "2b", 0, 0, 0], ["U", "2c", "1/3", "2/3", 0.25], ["Cl", "12i", 0.0089, 0.3554, 0.1301]], "relaxed_in": "r²SCAN+U (U = 1 eV on uranium)", "starting_structure": "a calculated one, made by putting other elements into a structure from the Materials Project or the Crystallography Open Database and relaxing it with the learned potential PET-OMat"}, "values": {"magnetic_order": "ferromagnetic", "kind_of_order_is_decided_in_this_method": false, "net_moment_μB_per_formula_unit": 2.0, "magnetisation_T": 0.092, "site_moments_μB": {"U": 1.89}, "with_spin_orbit": {"sizes_of_spin_moments_μB": {"U": 1.78}, "net_spin_moment_μB_per_formula_unit": 1.9}, "without_it_on_the_same_k_points": {"sizes_of_spin_moments_μB": {"U": 1.89}, "net_spin_moment_μB_per_formula_unit": 2.0}, "list_of_orders": [{"order": "parallel spins", "energy_meV_per_magnetic_atom": 0}, {"order": "spins opposed in 2/3 of the U–U pairs at 6.74 Å and 2/3 at 7.52 Å", "energy_meV_per_magnetic_atom": 0.1}, {"order": "spins opposed in none of the U–U pairs at 6.74 Å and half at 7.52 Å", "energy_meV_per_magnetic_atom": 0.1}, {"order": "spins opposed in 2/3 of the U–U pairs at 6.74 Å and half at 7.52 Å", "energy_meV_per_magnetic_atom": 0.2}]}, "ground_state": {"method": "r²SCAN+U", "program": "dft", "energy_above_hull_meV_per_atom": 21}, "notes_on_the_results": {"notes": ["By their coarse meshes of k-points, the list's energies can be several meV off.", "The lowest orders that were compared lie within 1 meV per magnetic atom of each other, so in this method the crystal would order only below about 10 K, if at all, unless other pairs of spins couple more strongly.", "The magnetic order is undecided, since the lowest states are too close to rank with confidence. One of them has opposed spins and no net moment, and the values are for another.", "This is the lowest state found from seven collinear starts. The list's distances and energies, per U, are from rougher runs with fewer k-points, on the structure relaxed from parallel spins. The gap depends on the order: in r²SCAN+U and on the same k-points, another state, with opposed spins and no net moment, has a gap that is 0.10 eV wider. The list leaves out further states, from +0.2 up.", "The electrons with a U may settle in several states, and this is the lowest that a search found in this cell."]}}